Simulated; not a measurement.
{"formula": "MoH2Br6", "space_group": "P-1", "property": "band gap", "method": {"name": "HSE06, without phonons or spin–orbit coupling", "program": "dft", "known_error": "In our one test on a magnet of a 4d or 5d metal HSE06's gap was about 2 eV wider than the measured one, and in 44 magnetic insulators of 3d metals it missed by 0.7 eV on average."}, "notes": ["An atomic sphere holds only a third to three quarters of a 4d or 5d ion's spin.", "Coordinates of k are in the reciprocal axes of the conventional cell.", "The remaining notes are on the crystal's structure and ground state.", "r²SCAN+U+rVV10 can choose the wrong magnetic order, or give one to a crystal that really has none."], "caution": "The crystal's structure or ground state is in some doubt; see the notes after the results.", "values": {"band_gap_eV": 0.57, "gap_type": "direct", "valence_top_at": "zone-boundary point k = (0, 0, 0.5)", "conduction_bottom_at": "zone-boundary point k = (0, 0, 0.5)", "least_direct_gap_eV": 0.57, "sizes_of_the_largest_moments_within_atomic_spheres_μB": {"Mo": 2.08, "Br": 0.27}}, "structure": {"cell": {"a": 7.685, "b": 7.488, "c": 9.684, "alpha": 90.09, "beta": 78.64, "gamma": 59.34}, "sites": [["Mo", "1a", 0, 0, 0], ["Mo", "1d", 0.5, 0, 0], ["H", "2i", 0.0603, 0.7723, 0.4795], ["H", "2i", 0.2877, 0.0972, 0.6253], ["Br", "2i", 0.1413, 0.663, 0.1178], ["Br", "2i", 0.1318, 0.1517, 0.1729], ["Br", "2i", 0.2419, 0.2654, 0.5398], ["Br", "2i", 0.2658, 0.7352, 0.4676], ["Br", "2i", 0.3678, 0.8507, 0.8243], ["Br", "2i", 0.3637, 0.3372, 0.8826]], "relaxed_in": "r²SCAN+U+rVV10 (U = 2.7 eV on Mo)", "starting_structure": "a calculated one from the Alexandria database"}, "ground_state": {"method": "r²SCAN+U+rVV10", "program": "dft", "energy_above_hull_meV_per_atom": 66, "band_gap_eV": 0.18, "magnetic_order": "ferromagnetic", "kind_of_order_is_decided_in_this_method": false}, "notes_on_the_results": {"notes": ["Both edges belong to the majority spin.", "The remaining notes are on the crystal's structure and ground state.", "The crystal's relaxation moved far from the starting structure.", "The magnetic order is undecided, since the lowest states are too close to rank with confidence.", "A U works against bonds between atoms of Mo or W, and favours moments in their place. In this crystal, atoms of Mo or W have moments, and their polyhedra share edges or faces. Not all such neighbours really bond. But if these do, their moments, their couplings and the gap may be false, and a form with shorter bonds may be more stable.", "The gap in r²SCAN+U+rVV10 may be too narrow, but a U on Mo or W can also open a gap in a crystal that is really a metal."]}, "run_times": {"this_property": ["HSE06 single point with band energies, 3 runs (18 atoms, 18 k-points, spin-polarised): from 28 s (bands at 7 k-points) to 1.7 min (bands at 8 k-points) on 16 vCPUs, summing to 3.3 min.", "PBEsol+U single point, 6 runs (18 atoms, 8 k-points, spin-polarised): 12 to 17 s each on 4 vCPUs (Intel Xeon), summing to 90 s.", "PBEsol+U search for the lowest filling of the orbitals (18 atoms, 8 k-points, spin-polarised, light settings): 13 s on 4 vCPUs (Intel Xeon).", "Together these used 60 vCPU-minutes."]}}